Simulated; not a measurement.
{"film": "NbSi2", "face": "NbSi₂(10-12)", "precursor": "NbCp(CO)4", "co_reactants": ["SiH2Cl2"], "abbreviations": {"CpH": "cyclopentadiene, C5H6", "Cp": "cyclopentadienyl, C5H5"}, "about": "A calculated cycle of thermal atomic layer deposition (ALD), in growth on one face of the film itself, so it says nothing of nucleation on another material. Its values are calculated, and use a measurement only where they say so. The precursor and the process may never have been tried, and volatility wasn't calculated. * marks an adsorbed species, (g) a gas and (s) a solid. Formulas show which atoms are joined, and no multiple bonds.", "caveat": "In rev-vdW-DF2's tests of this slab with Cl, CO and an adatom, a finer k-mesh than the energies' moved an energy of adsorption by up to 0.006 eV (0.5%), a wider cell (where the site was the same) by 0.01 eV (1.0%), and more held layers by 0.03 eV (2.5%), where the percentages are of those energies' mean size.", "series": ["Thermal ALD on NbSi₂(10-12) with SiH2Cl2, in which the metal's precursor changes", "Thermal ALD on NbSi₂(10-12) from NbCp(CO)4, in which the co-reactant changes", "Thermal ALD from NbCp(CO)4 and SiH2Cl2, in which the film or its face changes"], "conditions": "NbCp(CO)4 at 10 Pa for 2 s, then SiH2Cl2 at 100 Pa for 10 s, each followed by 5 s in vacuum.", "method": {"slab": "The slab was cut from the crystal at rev-vdW-DF2's lattice (a = 4.810, c = 6.607 Å), and is 7.6 Å thick, with its lowest 52% of atoms held and Si outermost. In rev-vdW-DF2 it had the lowest surface energy, by only 1 to 3%, of 24 endings of 6 low-index faces that aren't polar, each in its smallest cell, at chemical potentials midway between those of the film's equilibria with its two neighbouring solids.", "dft": "Plane-wave PAW DFT in our DFT code. Each adsorbed fragment and each step was calculated alone on a slab about 11 to 14 Å wide. Learned potentials proposed poses and paths, and rev-vdW-DF2 gave the structures and the adsorbates' harmonic vibrations. r²SCAN+rVV10, optB88-vdW and RPBE are single points on those. optB88-vdW is close kin to rev-vdW-DF2, so their agreement shows little. RPBE has no dispersion, and can leave a molecule unbound on those structures, which acts as a false barrier to its landing, so its kinetics means little for bulky precursors.", "network": "The steps were listed by rule: the loss of each ligand, the scissions of small fragments, chosen transfers of H and of ligands, and the ways to volatile products. A step outside that list may be faster. A metal complex or silane that any of our cycles doses is taken only in the pose in which it lands, even where a step makes it on the face. Some have a form that is lower by 0.2 to about 2 eV, so such a step can be far too slow. A larger ligand breaks down only by the one or two routes that a rough search with the learned potential PET-MAD found easiest, and takes H in one order. That choice matters: for one Ru precursor, adding other cycles' carbon fragments cut the growth 7 to 600 times, and the precursor's own deposition thousands of times.", "rates": "Harmonic transition-state theory, on the adsorbates' own modes less a saddle's lowest, with those under 50 cm⁻¹ raised to that, and ideal gases with their full entropy. There's no tunnelling, and equivalent paths count once. Diffusion and a molecule's landing in its adsorbed state are assumed to have no barrier. An atom joins or leaves a solid, with no barrier, as a bare adatom. On a flat face a lone one usually lies well above the solid, so the last ligand may leave more easily at a real step or island. A metal atom can also do so with one of the face's O, as at a kink, and in a further run with one halogen. Either can give etching, which may or may not be real. Where DFT's layers of a compound film's own elements, or of Al or Zn, gather into islands, atoms also pass straight between those and the solids, which can speed etching as well as growth, though a step's values are a lone adatom's. Other atoms first have to leave theirs.", "simulation": "Our own mean-field rate equations, with 15 sites a nm² and nothing fitted to measurements, ran from the clean face for up to 100 cycles. Residues can go on building up for thousands, so even a growth that isn't marked as still changing may later fall, or stop. By-products never return, one with a metal, Si or B but no C or H leaves no faster than its vapour pressure in that functional allows (where it isn't also a reactant, and the calculated solids and 100 Pa of O2 can make it up; RPBE's is often many powers of ten above the others', and can give false etching), and the face keeps its structure. In a cycle, residues stay on top and block the face, and a solid that their chemical potentials favour is only noted. The precursor was also run by itself, on the steps that all its cycles on this face share, and once more with its metal's carbides, nitrides, oxides and phosphides free to grow and one atomic layer of the film within reach. Any carbon of its own can also become graphite, with no barrier, in a third such run, and in no other. In those three its own O, and its N except on a nitride, are crowded as its other fragments are. No other solid has a surface of its own, so the model can miss the growth of an oxide that ends a real window. The cycles ended sooner only where they repeated exactly, or were very slow to integrate. Any others are marked as still changing if their deposit varied by over 5% plus 0.005 atoms a nm² in the last 30, unless they swing. A swing's mean can depend on the time steps. The metal and each calculated compound of the film's two elements can grow, with no barrier to nucleation or to mixing, though a bare metal atom reaches a compound only through its pure solid, and one atomic layer of the earlier film can react in each cycle, or in the whole of a reactant's run by itself. Many windows rest on that depth. Si or B that nothing takes up stays adsorbed, so its dose limits itself by assumption. Bare foreign adatoms that are under 1e-20 a site name no solid, unless the face also holds islands of them, or bare carbon chains.", "crowding": "A fragment's binding weakens as in DFT's layers of it, or of one with the same two or more atoms other than H, and steeply beyond the densest, which a small cell can make too sharp for a large ligand. Any other, and NH3, is raised by the layer's spreading pressure times its van der Waals footprint, and if it's volatile by at most its binding. Any attraction in DFT's layers is left out, unless single atoms gather into islands. A gas with a calculated vapour pressure counts as volatile above 1e-4 Pa, a sharp switch that can itself start or stop the growth. Only this cycle's own layers lend their curves, so another cycle on this face may crowd the same fragment differently. A molecule that may lie on top of the layer takes almost no room, so one that evaporates slowly can pile up past a layer. A metal complex's saddle is raised as its reactants are, and any other by the mean of its two sides. There are no hydrogen bonds between unlike species, so NH3 and H2O are hindered too much. In 5678 of our rev-vdW-DF2 calculations of a fragment or a saddle in a layer of another, made after this rule was chosen, the mean rise was 0.52 eV, and 0.80 eV by this rule, whose mean error was 0.50 eV (77% of the rises' mean size). 40% of those layers were of O, CO, Cl or F, and 75% on pure metals. A full layer can jam, since a step's products need their whole size in it, which can give a false lack of growth. Growth can be very sensitive to those sizes: making one residue 7% smaller cut one cycle's a hundredfold, and giving fragments that differ only in H their own sizes, in place of one, moved some onsets by over 200 K, in several functionals alike. The model also assumes that H crowds only H, that bare metal atoms crowd only each other, that a co-reactant's own O, N, halogen, Si, B, Al or Zn species crowd only each other (but for O beside a halide or oxide precursor), and that all the rest crowd each other. In DFT's layers those groups do crowd each other. The assumption stands in for a real layer's defects and for reactions on top of it, so the groups' amounts can add up to more than a real face holds. One further run has a single group. Where a layer was calculated in two cells, and its lone fragment binds more strongly in the wider one than in the narrower, that gain is left out, as is any smaller repulsion."}, "checks_against_measurements": ["This model missed our pass mark against published processes (70% of each outcome right, and temperatures within 50 K, better than guessing their median and 75% in order). So did an earlier version, whose cases guided its changes. It ran at its own doses, on flat faces, and is fitted to no case, but wasn't built blind to any. Growth counted, self-limited or not, at any temperature that the paper tried, unless one foreign solid stayed favoured. The figures are rev-vdW-DF2's. Its new cases are too few for a pass. Of 6 processes that grew the metal, it grew it in 3, but all of those are just old cases with one more dose. In 6 that grew an oxide or a nitride, it grew no metal, but nothing else either. For 7 precursors, its temperatures of decomposition were a mean 219 K from the published ones (42% of the absolute temperature; +162 K with its sign), or 120 K (23%; +40 K) if their carbon can become graphite, against 85 K for guessing their median. Many of the published ones are only upper bounds, and one is disputed. On the old cases, which are no test of the changes, it grew the metal in 19 of the 24 that did (RPBE in 4, and rev-vdW-DF2 in 2 if every adsorbate crowds every other), and wrongly in 3 of the 11 that didn't. It was off by 78 K (16%; +58 K) in 18 lowest reported temperatures of growth, against 47 K for guessing, and by 267 K (50%; +255 K) in 8 of decomposition, or 126 K (24%; +37 K) with graphite, against 86 K. Temperatures outside 50 to 650 °C count as those ends, and without graphite 9 of the 15 precursors didn't decompose below 650 °C. Most of the processes that grew the metal burn the ligands of Ru, Rh or Ir, and none confirms the model's growth from a chloride, or of a silicide or an aluminide.", "Against the tabulated enthalpies of 26 whole reactions of 12 precursors (halides, carbonyls and RuO₄), for each molecule of precursor, the mean absolute error was 1.57 eV (47% of the mean size) in rev-vdW-DF2, 1.59 (47%) in r²SCAN+rVV10, 1.94 (57%) in optB88-vdW and 1.76 (52%) in RPBE. Every one was too far uphill in every method, so the methods' spread doesn't show this error. VASP repeated three of them in all but RPBE, and was a further 0.05 to 0.36 eV uphill (2% to 13% of the error). In rev-vdW-DF2, 93 differences between them of over 0.3 eV (5.1 on average) were 15% off, and 95% had the right sign. So rev-vdW-DF2 missed our pass mark (0.5 eV and 15%). For 3 that burn two precursors' ligands, the mean absolute error was 5.53 eV (8.9% of the mean size) in rev-vdW-DF2, 4.46 (7.1%) in r²SCAN+rVV10, 5.67 (9.1%) in optB88-vdW and 4.88 (7.8%) in RPBE. So rev-vdW-DF2 missed our pass mark (the same).", "Against 15 barriers of small molecules on Ru, Rh, Ir and NiAl, derived from measurements (three are those of functionals that match molecular beams, one of them RPBE), the mean absolute error was 0.41 eV (46% of the mean size) in rev-vdW-DF2, 0.50 (55%) in r²SCAN+rVV10, 0.35 (39%) in optB88-vdW and 0.16 (18%) in RPBE. On average rev-vdW-DF2 put the 7 from the gas 0.56 eV (77%) too low, the 5 splittings on the surface 0.29 eV (31%) too low and the 3 recombinations 0.28 eV (22%) too high. In rev-vdW-DF2, 29 differences between them of over 0.2 eV (0.87 on average) were 58% off, and 86% had the right sign. So rev-vdW-DF2 missed our pass mark (0.2 eV and 25%, with differences under 50% off and 85% right in sign). RPBE met it. Trends between faces are barely tested. No measured case had a halogen, a precursor or a large ligand, or was on Mo or a silicide.", "Against 9 binding energies of H, O and small molecules on Ru, Rh and Ir, derived from measurements, the mean absolute error was 0.33 eV (29% of the mean size) in rev-vdW-DF2, 0.49 (43%) in r²SCAN+rVV10, 0.33 (29%) in optB88-vdW and 0.29 (25%) in RPBE. In rev-vdW-DF2, all of them were too strong. RPBE's error is mostly that of NH₃ and two alkanes, which it binds too weakly or not at all. In rev-vdW-DF2, 7 differences between them of over 0.2 eV (0.61 on average) were 25% off, and 100% had the right sign. So rev-vdW-DF2 missed our pass mark (0.2 eV and 25%, with differences under 50% off and 85% right in sign). Trends between faces are barely tested. No measured case had a halogen, a precursor or a large ligand, or was on Mo or a compound."], "this_network": {"fragments": 104, "steps": {"with a saddle": 141, "with no saddle on their lowest proposed path": 2, "with an estimated top": 3, "dropped, since a fragment of theirs falls apart by itself": 1}, "layers": 18}, "how_steps_are_given": "Each functional's list is the reaction energy and the barrier (electronic, in eV), and log10 of the rate constant per second at 200, 300 and 400 °C. All are for the bare face, and count from reactants that lie apart, so crowding changes them. A rate is the constant times each reactant's coverage, and a landing's is for one site at its dose's pressure. The bonds and the prefactor are rev-vdW-DF2's, and the prefactor goes with the electronic barrier at 300 °C. The lists of fastest steps rank only scissions, chosen transfers and desorption, and not additions or most other reverse steps, which may be faster.", "cycle": {"simulation": "rev-vdW-DF2's at 400 °C", "outcome": "no growth of NbSi2", "route": "A closed route for one unit of film, which doesn't run at any useful rate. It's pieced together from the commonest steps in any of that simulation's cycles, with a preference for taking up a co-reactant and for ordinary by-products.", "net": {"reaction": "NbCp(CO)4(g) + 16/3 SiH2Cl2(g) → NbSi2(s) + 10/3 SiHCl3(g) + 5/3 CH3CCH(g) + 4 CO(g) + 5/2 H2(g) + 2/3 HCl(g)", "electronic energy, and free energy at 200, 300 and 400 °C with each gas at 1 bar, in eV": {"rev-vdW-DF2": [4.53, 0.5, -0.27, -1.04], "r²SCAN+rVV10": [4.76, 0.74, -0.03, -0.8], "optB88-vdW": [4.85, 0.83, 0.06, -0.71], "RPBE": [4.1, 0.07, -0.7, -1.46]}, "agreement": "The functionals disagree on the sign at 300 °C, where they differ by up to 0.76 eV, or 287% of its mean size.", "by_other_methods": {"about": "Enthalpy at 298 K, partly from measurement. The gases and the solid's free atoms are in each method, in Gaussians, with rev-vdW-DF2's vibrations. The atoms condense by their elements' measured enthalpies of sublimation (CRC Handbook, 2000), and a compound forms from its elements in rev-vdW-DF2. It has no spin–orbit coupling, whose lowering of a heavy atom would put deposition further downhill. No rate or simulation uses it. Against the tabulated enthalpies of 12 reductions of gaseous halides and oxides by H₂, the mean absolute error was 0.46 eV (20% of the mean size) in ωB97M-V, 0.55 (23%) in ωB97M(2) and 0.35 (15%) in CCSD(T). So ωB97M-V missed our pass mark (0.5 eV and 15%). On the 26 reactions by which the slabs' methods were checked, the mean absolute error was 0.72 eV (21% of the mean size) in ωB97M-V, 0.85 (25%) in ωB97M(2) and 0.32 (9.4%) in CCSD(T). On the 3 that burn ligands, the mean absolute error was 1.68 eV (2.7% of the mean size) in ωB97M-V, 1.68 (2.7%) in ωB97M(2) and 0.32 (2.1%) in CCSD(T) (on the 1 that gave a value). No scored case had Rh or Ir.", "enthalpy_at_25_°C_eV": {"CCSD(T)": 2.41, "ωB97M-V": 2.19, "ωB97M(2)": 2.79}}}, "doses": [{"dose": "NbCp(CO)4", "sum": "3/7 NbSi2(s) + NbCp(CO)4(g) → 2/7 Nb5Si3(s) + 5/3 CCC* + 4 CO(g) + 5/2 H2(g)", "steps": [{"step": "NbCp(CO)4(g) → NbCp(CO)4*", "rev-vdW-DF2": [-1.59, 0.0, 3.7, 3.6, 3.6], "r²SCAN+rVV10": [-1.74, 0.0, 3.7, 3.6, 3.6], "optB88-vdW": [-1.5, 0.0, 3.7, 3.6, 3.6], "RPBE": [0.58, 0.58, -9.5, -8.3, -7.4]}, {"step": "NbCp(CO)4* → Nb(cyclo[CCHCHCHCH])(CO)4* + H*", "note": "Its top isn't a converged saddle, but is held where a learned potential's was.", "rev-vdW-DF2": [-0.29, 0.8, 4.7, 5.9, 6.7], "r²SCAN+rVV10": [-0.35, 0.93, 3.4, 4.8, 5.8], "optB88-vdW": [-0.32, 0.9, 3.6, 5.0, 6.0], "RPBE": [0.15, 1.2, 0.5, 2.4, 3.8], "log10_prefactor": 13.0}, {"step": "Nb(cyclo[CCHCHCHCH])(CO)4* → Nb(CO)4* + cyclo[CCHCHCHCH]*", "rev-vdW-DF2": [-0.82, 1.07, 4.1, 6.2, 7.6], "r²SCAN+rVV10": [-0.92, 1.16, 3.2, 5.4, 6.9], "optB88-vdW": [-0.72, 1.1, 3.8, 5.9, 7.4], "RPBE": [-1.13, 0.48, 10.4, 11.3, 12.0], "bonds_at_the_saddle": "Nb–C 3.25 Å", "log10_prefactor": 15.6}, {"step": "Nb(CO)4* → Nb(CO)3* + CO*", "rev-vdW-DF2": [-0.34, 0.61, 7.3, 8.5, 9.3], "r²SCAN+rVV10": [-0.37, 0.65, 7.0, 8.2, 9.1], "optB88-vdW": [-0.33, 0.63, 7.1, 8.3, 9.2], "RPBE": [-0.79, 0.29, 10.7, 11.3, 11.7], "bonds_at_the_saddle": "Nb–C 2.30 Å", "log10_prefactor": 13.9}, {"step": "Nb(CO)3* → Nb(CO)2* + CO*", "rev-vdW-DF2": [-0.01, 0.28, 9.5, 10.0, 10.3], "r²SCAN+rVV10": [-0.03, 0.31, 9.2, 9.8, 10.2], "optB88-vdW": [0.02, 0.3, 9.3, 9.8, 10.2], "RPBE": [-0.01, 0.34, 8.9, 9.5, 9.9], "bonds_at_the_saddle": "Nb–C 2.80 Å", "log10_prefactor": 12.5}, {"step": "cyclo[CCHCHCHCH]* → cyclo[CCCHCHCH]* + H*", "rev-vdW-DF2": [-0.41, 1.01, 4.5, 6.0, 7.1], "r²SCAN+rVV10": [-0.51, 1.19, 2.6, 4.5, 5.8], "optB88-vdW": [-0.38, 1.08, 3.8, 5.5, 6.6], "RPBE": [-0.28, 1.09, 3.7, 5.3, 6.6], "bonds_at_the_saddle": "C–H 1.56 Å", "log10_prefactor": 15.0}, {"step": "cyclo[CCCHCHCH]* → CHCHCHCC*", "rev-vdW-DF2": [-0.07, 1.82, -4.8, -1.5, 0.8], "r²SCAN+rVV10": [0.08, 2.07, -7.4, -3.7, -1.0], "optB88-vdW": [-0.06, 1.74, -3.9, -0.8, 1.4], "RPBE": [0.18, 1.68, -3.2, -0.2, 1.9], "bonds_at_the_saddle": "C–C 2.32 Å", "log10_prefactor": 14.5}, {"step": "CHCHCHCC* → CHCC* + C2H2*", "rev-vdW-DF2": [0.37, 1.68, -3.7, -0.7, 1.5], "r²SCAN+rVV10": [0.25, 1.77, -4.7, -1.5, 0.8], "optB88-vdW": [0.29, 1.68, -3.8, -0.7, 1.4], "RPBE": [0.23, 1.63, -3.1, -0.2, 1.9], "bonds_at_the_saddle": "C–C 2.24 Å", "log10_prefactor": 14.1}, {"step": "Nb(CO)2* → Nb(CO)* + CO*", "rev-vdW-DF2": [-0.14, 0.61, 5.8, 7.0, 7.7], "r²SCAN+rVV10": [-0.19, 0.62, 5.7, 6.8, 7.6], "optB88-vdW": [-0.11, 0.64, 5.5, 6.7, 7.5], "RPBE": [0.28, 0.7, 4.9, 6.2, 7.1], "bonds_at_the_saddle": "Nb–C 3.07 Å", "log10_prefactor": 12.3}, {"step": "Nb(CO)* → Nb* + CO*", "rev-vdW-DF2": [0.51, 0.82, 4.8, 6.4, 7.5], "r²SCAN+rVV10": [0.32, 0.9, 4.0, 5.7, 6.9], "optB88-vdW": [0.51, 0.83, 4.7, 6.3, 7.4], "RPBE": [0.24, 0.5, 8.2, 9.1, 9.8], "bonds_at_the_saddle": "Nb–C 2.93 Å", "log10_prefactor": 13.6}, {"step": "C2H2* → 2 CH*", "times": "1/3", "rev-vdW-DF2": [-0.37, 0.76, 5.8, 7.1, 8.1], "r²SCAN+rVV10": [-0.37, 0.94, 3.9, 5.5, 6.7], "optB88-vdW": [-0.4, 0.82, 5.2, 6.7, 7.7], "RPBE": [-0.22, 0.94, 4.0, 5.6, 6.8], "bonds_at_the_saddle": "C–C 1.82 Å", "log10_prefactor": 13.9}, {"step": "C2H2* → CHC* + H*", "times": "2/3", "rev-vdW-DF2": [-0.17, 0.88, 5.1, 6.5, 7.5], "r²SCAN+rVV10": [-0.12, 1.09, 2.9, 4.7, 5.9], "optB88-vdW": [-0.15, 0.97, 4.1, 5.7, 6.8], "RPBE": [0.01, 1.08, 3.0, 4.8, 6.0], "bonds_at_the_saddle": "C–H 1.50 Å", "log10_prefactor": 14.2}, {"step": "CHC* → C2* + H*", "times": "2/3", "rev-vdW-DF2": [0.69, 1.63, -2.4, 0.4, 2.3], "r²SCAN+rVV10": [0.72, 1.78, -3.9, -0.9, 1.2], "optB88-vdW": [0.74, 1.67, -2.8, 0.0, 2.0], "RPBE": [0.78, 1.72, -3.3, -0.4, 1.7], "bonds_at_the_saddle": "C–H 1.58 Å", "log10_prefactor": 14.7}, {"step": "C2* + CH* → CHCC*", "times": "2/3", "rev-vdW-DF2": [-0.43, 0.94, 2.9, 4.6, 5.8], "r²SCAN+rVV10": [-0.39, 1.03, 1.9, 3.8, 5.2], "optB88-vdW": [-0.46, 0.93, 3.0, 4.7, 5.9], "RPBE": [-0.4, 0.99, 2.3, 4.2, 5.5], "bonds_at_the_saddle": "C–C 2.00 Å", "log10_prefactor": 12.9}, {"step": "CHCC* → CCC* + H*", "times": "5/3", "rev-vdW-DF2": [0.2, 1.14, 2.2, 4.0, 5.3], "r²SCAN+rVV10": [0.16, 1.25, 1.0, 3.0, 4.5], "optB88-vdW": [0.19, 1.18, 1.7, 3.6, 5.0], "RPBE": [0.27, 1.24, 1.1, 3.2, 4.6], "bonds_at_the_saddle": "C–H 1.72 Å", "log10_prefactor": 14.1}, {"step": "CO* → CO(g)", "times": "4", "rev-vdW-DF2": [1.41, 1.41, 1.3, 3.7, 5.4], "r²SCAN+rVV10": [1.46, 1.46, 0.8, 3.3, 5.1], "optB88-vdW": [1.37, 1.37, 1.7, 4.1, 5.8], "RPBE": [1.02, 1.02, 5.4, 7.2, 8.4], "log10_prefactor": 16.2}, {"step": "2 H* → H2*", "times": "5/2", "note": "Its top is the highest of several saddles.", "rev-vdW-DF2": [0.68, 1.35, -0.7, 1.9, 3.7], "r²SCAN+rVV10": [0.78, 1.51, -2.5, 0.4, 2.5], "optB88-vdW": [0.68, 1.31, -0.3, 2.2, 4.0], "RPBE": [0.61, 0.1, 2.6, 4.3], "bonds_at_the_saddle": "H–H 0.77 Å", "log10_prefactor": 13.7}, {"step": "H2* → H2(g)", "times": "5/2", "rev-vdW-DF2": [0.23, 0.23, 13.0, 13.1, 13.1], "r²SCAN+rVV10": [0.3, 0.3, 12.4, 12.8, 13.1], "optB88-vdW": [0.16, 0.16, 13.0, 13.1, 13.1], "RPBE": [0.02, 0.02, 13.0, 13.1, 13.1], "log10_prefactor": 15.1}, {"step": "Nb* → Nb(s)", "reaction_energy_eV": {"rev-vdW-DF2": -0.3, "r²SCAN+rVV10": 0.05, "optB88-vdW": -0.34, "RPBE": -0.16}}, {"step": "5/7 NbSi2(s) → 1/7 Nb5Si3(s) + Si*", "times": "3/5", "reaction_energy_eV": {"rev-vdW-DF2": 0.27, "r²SCAN+rVV10": 0.28, "optB88-vdW": 0.15, "RPBE": 0.23}}, {"step": "5/3 Nb(s) + Si* → 1/3 Nb5Si3(s)", "times": "3/5", "reaction_energy_eV": {"rev-vdW-DF2": -1.65, "r²SCAN+rVV10": -1.94, "optB88-vdW": -1.52, "RPBE": -1.67}}]}, {"dose": "SiH2Cl2", "sum": "2/7 Nb5Si3(s) + 16/3 SiH2Cl2(g) + 5/3 CCC* → 10/7 NbSi2(s) + 10/3 SiHCl3(g) + 5/3 CH3CCH(g) + 2/3 HCl(g)", "steps": [{"step": "SiH2Cl2(g) → SiH2Cl2*", "times": "16/3", "rev-vdW-DF2": [-0.94, 0.0, 4.9, 4.9, 4.8], "r²SCAN+rVV10": [-0.94, 0.0, 4.9, 4.9, 4.8], "optB88-vdW": [-0.79, 0.0, 4.9, 4.9, 4.8], "RPBE": [-0.02, 0.0, 1.1, 1.1, 1.2]}, {"step": "SiH2Cl2* → SiHCl2* + H*", "times": "16/3", "rev-vdW-DF2": [-0.41, 0.02, 13.0, 13.1, 13.1], "r²SCAN+rVV10": [-0.52, 0.03, 13.0, 13.1, 13.1], "optB88-vdW": [-0.5, 0.04, 13.0, 13.1, 13.1], "RPBE": [-0.42, 0.03, 13.0, 13.1, 13.1], "bonds_at_the_saddle": "Si–H 1.95 Å", "log10_prefactor": 13.3}, {"step": "SiHCl2* → SiHCl* + Cl*", "times": "2", "rev-vdW-DF2": [-0.68, 0.09, 11.5, 11.6, 11.7], "r²SCAN+rVV10": [-0.69, 0.17, 10.6, 10.9, 11.1], "optB88-vdW": [-0.52, 0.22, 10.1, 10.5, 10.8], "RPBE": [-0.63, 0.23, 10.0, 10.4, 10.7], "bonds_at_the_saddle": "Si–Cl 2.40 Å", "log10_prefactor": 12.4}, {"step": "SiHCl* → SiCl* + H*", "times": "2", "rev-vdW-DF2": [-0.41, 0.05, 12.8, 12.9, 12.9], "r²SCAN+rVV10": [-0.5, 0.04, 12.9, 13.0, 13.0], "optB88-vdW": [-0.42, 0.06, 12.8, 12.8, 12.9], "RPBE": [-0.32, 0.14, 11.9, 12.1, 12.3], "bonds_at_the_saddle": "Si–H 1.94 Å", "log10_prefactor": 13.3}, {"step": "CCC* + H* → CHCC*", "times": "5/3", "rev-vdW-DF2": [-0.2, 0.94, 3.6, 5.3, 6.4], "r²SCAN+rVV10": [-0.16, 1.09, 2.0, 3.9, 5.3], "optB88-vdW": [-0.19, 0.99, 3.0, 4.8, 6.1], "RPBE": [-0.27, 0.97, 3.3, 5.0, 6.2], "bonds_at_the_saddle": "C–H 1.72 Å", "log10_prefactor": 13.5}, {"step": "CHCC* + H* → CH2CC*", "times": "5/3", "rev-vdW-DF2": [0.15, 0.98, 2.0, 3.8, 5.1], "r²SCAN+rVV10": [0.19, 1.12, 0.5, 2.5, 4.0], "optB88-vdW": [0.2, 1.08, 1.0, 3.0, 4.3], "RPBE": [0.13, 0.99, 1.9, 3.7, 5.0], "bonds_at_the_saddle": "C–H 1.66 Å", "log10_prefactor": 12.4}, {"step": "CH2CC* + H* → CH3CC*", "times": "5/3", "rev-vdW-DF2": [-0.23, 0.95, 3.5, 5.3, 6.5], "r²SCAN+rVV10": [1.01, 2.8, 4.7, 6.0], "optB88-vdW": [-0.32, 0.93, 3.7, 5.4, 6.6], "RPBE": [-0.52, 0.84, 4.7, 6.2, 7.3], "bonds_at_the_saddle": "C–H 1.68 Å", "log10_prefactor": 13.6}, {"step": "CH3CC* + H* → CH3CCH*", "times": "5/3", "rev-vdW-DF2": [0.16, 0.0, 2.3, 3.9], "r²SCAN+rVV10": [0.11, 1.43, -1.6, 1.0, 2.8], "optB88-vdW": [0.14, 1.37, -1.0, 1.5, 3.2], "RPBE": [-0.04, 1.33, -0.6, 1.8, 3.5], "bonds_at_the_saddle": "C–H 1.48 Å", "log10_prefactor": 13.5}, {"step": "CH3CCH* → CH3CCH(g)", "times": "5/3", "rev-vdW-DF2": [2.55, 2.55, -8.7, -4.1, -0.9], "r²SCAN+rVV10": [2.81, 2.81, -11.5, -6.5, -2.9], "optB88-vdW": [2.5, 2.5, -8.2, -3.7, -0.6], "RPBE": [1.76, 1.76, -0.3, 2.8, 5.0], "log10_prefactor": 18.3}, {"step": "SiCl* → Cl* + Si*", "times": "2", "rev-vdW-DF2": [-0.1, 0.69, 5.3, 6.6, 7.5], "r²SCAN+rVV10": [-0.1, 0.89, 3.1, 4.8, 5.9], "optB88-vdW": [-0.16, 0.71, 5.1, 6.4, 7.3], "RPBE": [0.0, 0.83, 3.8, 5.3, 6.4], "bonds_at_the_saddle": "Si–Cl 2.62 Å", "log10_prefactor": 12.6}, {"step": "SiHCl2* + Cl* → SiHCl3*", "times": "10/3", "note": "Its top isn't a converged saddle, but is held where a learned potential's was.", "rev-vdW-DF2": [1.12, 0.4, 2.5, 4.1], "r²SCAN+rVV10": [1.18, 1.21, -0.1, 2.2, 3.8], "optB88-vdW": [0.98, 1.11, 1.0, 3.1, 4.5], "RPBE": [0.65, 0.93, 3.0, 4.7, 5.9], "log10_prefactor": 12.9}, {"step": "SiHCl3* → SiHCl3(g)", "times": "10/3", "rev-vdW-DF2": [0.4, 0.4, 12.3, 12.8, 13.1], "r²SCAN+rVV10": [0.4, 0.4, 12.3, 12.8, 13.1], "optB88-vdW": [0.5, 0.5, 11.2, 11.9, 12.4], "RPBE": [0.0, 13.0, 13.1, 13.1], "log10_prefactor": 16.3}, {"step": "1/7 Nb5Si3(s) + Si* → 5/7 NbSi2(s)", "times": "2", "reaction_energy_eV": {"rev-vdW-DF2": -0.27, "r²SCAN+rVV10": -0.28, "optB88-vdW": -0.15, "RPBE": -0.23}}, {"step": "Cl* + H* → HCl*", "times": "2/3", "rev-vdW-DF2": [1.67, 1.72, -4.6, -1.4, 0.9], "r²SCAN+rVV10": [1.86, 1.88, -6.3, -2.8, -0.3], "optB88-vdW": [1.62, 1.7, -4.4, -1.2, 1.0], "RPBE": [1.36, 1.48, -2.0, 0.8, 2.7], "bonds_at_the_saddle": "Cl–H 1.36 Å", "log10_prefactor": 13.7}, {"step": "HCl* → HCl(g)", "times": "2/3", "rev-vdW-DF2": [0.23, 0.23, 11.8, 12.1, 12.3], "r²SCAN+rVV10": [0.23, 0.23, 11.9, 12.1, 12.3], "optB88-vdW": [0.27, 0.27, 11.4, 11.8, 12.0], "RPBE": [-0.02, 0.0, 13.0, 13.1, 13.1], "log10_prefactor": 14.1}]}]}, "competing_reactions": {"fastest_steps_of_each_reactant_and_ligand": {"NbCp(CO)4*": [{"step": "NbCp(CO)4* → NbCp(CO)3* + CO*", "rev-vdW-DF2": [-1.4, 0.34, 9.6, 10.2, 10.7], "r²SCAN+rVV10": [-1.46, 0.41, 8.8, 9.6, 10.1], "optB88-vdW": [-1.44, 0.34, 9.7, 10.3, 10.7], "RPBE": [-1.5, 0.34, 9.6, 10.2, 10.7], "bonds_at_the_saddle": "Nb–C 2.87 Å", "log10_prefactor": 13.2}, {"step": "NbCp(CO)4* → NbCp(CO)4(g)", "rev-vdW-DF2": [1.59, 1.59, 3.0, 5.9, 7.9], "r²SCAN+rVV10": [1.74, 1.74, 1.4, 4.6, 6.8], "optB88-vdW": [1.5, 1.5, 4.0, 6.7, 8.6], "RPBE": [-0.58, 0.0, 13.0, 13.1, 13.1], "log10_prefactor": 19.9}, {"step": "NbCp(CO)4* → Nb(cyclo[CCHCHCHCH])(CO)4* + H*", "values": "as above"}], "SiH2Cl2*": [{"step": "SiH2Cl2* → SiHCl2* + H*", "values": "as above"}, {"step": "SiH2Cl2* → SiH2Cl* + Cl*", "rev-vdW-DF2": [-0.71, 10.3, 10.7, 10.9], "r²SCAN+rVV10": [-0.79, 0.19, 10.5, 10.8, 11.1], "optB88-vdW": [-0.64, 0.26, 9.8, 10.3, 10.6], "RPBE": [-0.6, 10.3, 10.7, 11.0], "bonds_at_the_saddle": "Cl–Si 2.58 Å", "log10_prefactor": 12.5}, {"step": "SiH2Cl2* → SiH2Cl2(g)", "rev-vdW-DF2": [0.94, 0.94, 7.1, 8.7, 9.9], "r²SCAN+rVV10": [0.94, 0.94, 7.1, 8.8, 9.9], "optB88-vdW": [0.79, 0.79, 8.7, 10.1, 11.0], "RPBE": [0.02, 0.02, 13.0, 13.1, 13.1], "log10_prefactor": 17.0}], "(Cp)*": [{"step": "(Cp)* → cyclo[CCHCHCHCH]* + H*", "rev-vdW-DF2": [-0.51, 0.97, 4.5, 6.1, 7.2], "r²SCAN+rVV10": [-0.63, 1.01, 4.1, 5.7, 6.9], "optB88-vdW": [-0.46, 0.99, 4.3, 5.9, 7.1], "RPBE": [-0.25, 0.86, 5.7, 7.1, 8.1], "bonds_at_the_saddle": "C–H 1.53 Å", "log10_prefactor": 14.6}, {"step": "(Cp)* → CHCHCHCHCH*", "rev-vdW-DF2": [-0.32, 1.23, 0.1, 2.3, 3.8], "r²SCAN+rVV10": [-0.26, -0.3, 1.9, 3.5], "optB88-vdW": [-0.27, 1.32, -0.9, 1.5, 3.1], "RPBE": [0.07, 1.54, -3.2, -0.4, 1.5], "bonds_at_the_saddle": "C–C 2.03 Å", "log10_prefactor": 13.1}], "CO*": [{"step": "CO* → CO(g)", "values": "as above"}, {"step": "CO* → C* + O*", "rev-vdW-DF2": [-1.03, 1.04, 1.1, 2.9, 4.2], "r²SCAN+rVV10": [-1.07, 1.14, 0.1, 2.1, 3.5], "optB88-vdW": [-1.15, 1.02, 1.3, 3.1, 4.4], "RPBE": [-0.53, 1.43, -3.0, -0.5, 1.3], "bonds_at_the_saddle": "C–O 1.76 Å", "log10_prefactor": 12.1}]}, "the_precursor_alone": {"about": "One dose and purge of the precursor on the clean face at 400 °C, in rev-vdW-DF2's simulation.", "gases_given_off_less_taken_up_per_nm2": {"CO(g)": 10, "NbCp(CO)4(g)": -2.6, "H2(g)": 1.3}, "left_on_each_nm2": {"Nb(cyclo[CCHCHCHCH])*": 2.6, "Si*": 2.0, "O*": 0.053}, "one_of_its_routes": "NbCp(CO)4(g) → Nb(cyclo[CCHCHCHCH])* + 4 CO(g) + 1/2 H2(g)", "steps": [{"step": "NbCp(CO)4(g) → NbCp(CO)4*", "values": "as above"}, {"step": "NbCp(CO)4* → NbCp(CO)3* + CO*", "values": "as above"}, {"step": "NbCp(CO)3* → NbCp(CO)2* + CO*", "rev-vdW-DF2": [-0.62, 0.45, 8.9, 9.7, 10.2], "r²SCAN+rVV10": [-0.75, 0.46, 8.8, 9.6, 10.2], "optB88-vdW": [-0.55, 0.5, 8.3, 9.2, 9.8], "RPBE": [-0.55, 0.32, 10.3, 10.8, 11.2], "bonds_at_the_saddle": "Nb–O 3.18 Å", "log10_prefactor": 13.6}, {"step": "NbCp(CO)2* → NbCp(CO)* + CO*", "rev-vdW-DF2": [-0.51, 0.34, 9.1, 9.8, 10.2], "r²SCAN+rVV10": [-0.44, 0.44, 8.1, 8.9, 9.5], "optB88-vdW": [-0.52, 0.43, 8.1, 9.0, 9.5], "RPBE": [-0.46, 0.51, 7.4, 8.3, 9.0], "bonds_at_the_saddle": "Nb–C 2.37 Å", "log10_prefactor": 12.8}, {"step": "NbCp(CO)* → Nb(Cp)* + CO*", "note": "Its lowest proposed path had no saddle. Any further barrier is the height of a pose on that path over the lowest one.", "rev-vdW-DF2": [-0.18, 0.31, 10.2, 10.8, 11.3], "r²SCAN+rVV10": [-0.2, 0.31, 10.3, 10.9, 11.3], "optB88-vdW": [-0.08, 0.36, 9.7, 10.4, 10.9], "RPBE": [-0.82, 0.0, 13.0, 13.1, 13.1], "log10_prefactor": 13.6}, {"step": "Nb(Cp)* → Nb(cyclo[CCHCHCHCH])* + H*", "rev-vdW-DF2": [0.16, 1.55, -2.4, 0.1, 2.0], "r²SCAN+rVV10": [0.12, 1.67, -3.8, -1.0, 1.0], "optB88-vdW": [0.2, 1.66, -3.7, -0.9, 1.1], "RPBE": [0.36, 1.77, -4.8, -1.8, 0.3], "bonds_at_the_saddle": "C–H 1.71 Å", "log10_prefactor": 13.8}, {"step": "CO* → CO(g)", "times": "4", "values": "as above"}, {"step": "2 H* → H2*", "times": "1/2", "values": "as above"}, {"step": "H2* → H2(g)", "times": "1/2", "values": "as above"}]}, "by_thermodynamics": {"about": "Each reactant's most favourable overall reaction by itself or with the film, whatever its rate, among the calculated solids and this network's gases, by rev-vdW-DF2's free energy at 300 °C.", "NbCp(CO)4": {"reaction": "10/3 NbSi2(s) + NbCp(CO)4(g) → 2 SiO2(s) + 13/3 NbC(s) + 14/3 SiC(s) + 5/2 H2(g)", "electronic energy, and free energy at 200, 300 and 400 °C with each gas at 1 bar, in eV": {"rev-vdW-DF2": [-14.26, -14.57, -14.5, -14.44], "r²SCAN+rVV10": [-15.83, -16.14, -16.07, -16.01], "optB88-vdW": [-15.47, -15.78, -15.72, -15.66], "RPBE": [-9.49, -9.8, -9.73, -9.67]}, "agreement": "The functionals agree on the sign at 300 °C, where they differ by up to 6.34 eV, or 45% of its mean size."}, "SiH2Cl2": {"reaction": "SiH2Cl2(g) → 1/2 Si(s) + 1/2 SiCl4(g) + H2(g)", "electronic energy, and free energy at 200, 300 and 400 °C with each gas at 1 bar, in eV": {"rev-vdW-DF2": [-0.11, -0.29, -0.31, -0.35], "r²SCAN+rVV10": [-0.09, -0.27, -0.3, -0.33], "optB88-vdW": [-0.08, -0.26, -0.29, -0.32], "RPBE": [0.05, -0.13, -0.16, -0.19]}, "agreement": "The functionals agree on the sign at 300 °C, where they differ by up to 0.15 eV, or 57% of its mean size."}}, "decomposition_in_the_gas": {"method": "Single points in Gaussian bases in our DFT code, on PBE0-D3(BJ) structures, for the single steps that a search with the learned potential OrbMol-v2 found likeliest. Saddles have transition-state theory's rates, and bonds that break without one a ceiling, from rejoining at every collision. The rates are for 10 Pa of the vapour in 100 Pa of N2, and are forward ones alone, so less is lost where the products rejoin. Surfaces, chains and routes of several steps aren't counted, and can be far faster. Against 5 measured rates of silanes' and aluminium alkyls' eliminations at high pressure, the rates were off by a mean factor of 18.1 in ωB97M-V, 19.8 in PBE0-D3(BJ) and 86.0 in r²SCAN-D4. As free-energy barriers, in ωB97M-V, 8 differences between them of over 0.2 eV (0.68 on average) were 29% off, and 100% had the right sign. So ωB97M-V missed our pass mark (tenfold, with differences under 50% off and 85% right in sign). No transition metal's rate was checked, nor the slowing at low pressure. These rates aren't in the simulation.", "NbCp(CO)4": {"fastest_at_400_°C": "NbCp(CO)4 → NbCp(CO)3 + CO", "doubts": ["Some of these results are doubtful; see the notes after them."], "log10 of a ceiling on the calculated channels' forward rate per second at 200, 300 and 400 °C": {"ωB97M-V": [1.4, 4.4, 5.9], "PBE0-D3(BJ)": [-3.1, 0.7, 3.5], "r²SCAN-D4": [-4.2, -0.1, 2.7], "ωB97M(2)": [-2.1, 1.6, 4.2], "CCSD(T)": [-1.4, 2.2, 4.6]}, "notes_on_the_results": {"doubts": ["The fastest channel, NbCp(CO)4 → NbCp(CO)3 + CO, needs a change of spin, so its real rate may be lower by many powers of ten.", "ωB97M-V's energy of NbCp(CO)4 → NbCp(CO)3 + CO is 26 kJ/mol below CCSD(T)'s 198 (both electronic), so the main value is unsure."]}}, "SiH2Cl2": {"fastest_at_400_°C": "SiH2Cl2 → SiHCl + HCl", "log10 of the calculated channels' forward rate per second at 200, 300 and 400 °C": {"ωB97M-V": [-18.9, -13.3, -9.4], "PBE0-D3(BJ)": [-17.4, -12.1, -8.4], "r²SCAN-D4": [-18.2, -12.7, -8.9], "ωB97M(2)": [-19.7, -14.0, -10.0], "CCSD(T)": [-19.3, -13.6, -9.7]}}}}, "simulated_growth": {"about": "Simulated every 25 °C. Growth is the metal's atoms a nm² in the last cycle, and counts from 0.15. It's unlimited, as in chemical vapour deposition, if it's over 30 or if a dose of the precursor by itself still deposits over a quarter as much after 200 to 1,900 s of it, on the shared steps, which lack any traps or routes that this cycle's add. That deposit may then still be changing, by tenfold or more. What one reactant deposits otherwise is named at about that share, and etching is a net loss of the metal. Such rates assume an endless supply of gas. Self-limited growth needn't be saturated, since the cycle may clear the residues that stop a reactant by itself. A window is where growth is self-limited, the metal's share of the deposit is within 9 at.% of the film's, the precursor doesn't go on depositing with its residues, and no foreign solid is named. One is named only if it's favoured at the end of every dose (in unlimited growth, of the precursor's), among the elements and the incomplete set of compounds, nearly all binary, that were calculated. The face also has to hold over one atom a nm² of each of its foreign elements, even if only in whole ligands, so a solid may be favoured within a window too. Of several, the one that gains most for each of its atoms is named, though another may be more stable. Where the cycles swing, and no solid passes that test in all of them, one that passes it in over half of them is named. All four functionals put every checked deposition from a halide, a carbonyl or RuO4 too far uphill, by about half of its enthalpy's mean size, so a lack of growth, or etching, may be false even where they agree.", "doubt": "The precursor's carbon has no sink in the model's main runs, so any that stays shuts the face, and limits the growth by assumption. A lack of deposition by the precursor alone, or a window's upper end, is therefore no sign that it's stable. In the other limit, if its carbon can also become graphite with no barrier, which may be too easy, the precursor alone first goes on depositing at 650 °C in rev-vdW-DF2. Only bare C atoms and chains become graphite, so any other fragments can jam the face, and delay that by over 100 K. Near or below the simulated amounts of Nb(Cp)*, Cl* and Si*, DFT's layers rebuild the face or react, so their saturation is unsure, and a real face may go on reacting.", "rev-vdW-DF2": {"outcomes": {"50 to 175 °C": "no growth of NbSi2, with solid SiC favoured", "200 °C": "no growth of NbSi2", "225 to 300 °C": "no growth of NbSi2, with solid SiC favoured", "325 to 425 °C": "no growth of NbSi2", "450 to 650 °C": "no growth of NbSi2, with solid SiC favoured"}, "°C": [100, 150, 200, 250, 300, 350, 400], "Nb in a cycle": [0, 0, 0, -0.0086, -0.035, -0.017, -0.039], "Si in a cycle": [0, 0, 0, -0.017, -0.071, -0.034, -0.077], "Nb from the precursor alone, with no sink for its carbon": [0, 0, 0, 0, 0, 0, 0], "Nb from the precursor alone, if its residues can form solids, and its carbon graphite, with no barrier": [0, 0, 0, 0, 0, 0, 0], "still_changing_in_the_last_cycle": "575 to 600 °C", "C left in broken ligands by its first dose": [0, 0.0062, 0.33, 5.2, 12, 13, 13], "at_400_°C_where_the_cycles_give_no_growth": {"left_on_each_nm2": {"Cl*": 3.8, "Nb(cyclo[CCHCHCHCH])*": 2.7, "Si*": 0.54, "SiCl*": 0.34}}}, "r²SCAN+rVV10": {"outcomes": {"50 °C": "no growth of NbSi2, with solid C favoured", "75 to 650 °C": "no growth of NbSi2, with solid SiC favoured"}, "°C": [100, 150, 200, 250, 300, 350, 400], "Nb in a cycle": [0, 0, 0, 0, 0, 0, 0], "Si in a cycle": [0, 0, 0, 0, 0, 0, 0], "Nb from the precursor alone, with no sink for its carbon": [0, 0, 0, 0, 0, 0, 0], "Nb from the precursor alone, if its residues can form solids, and its carbon graphite, with no barrier": [0, 0, 0, 0, 0, 0, 0], "still_changing_in_the_last_cycle": "625 °C", "C left in broken ligands by its first dose": [0, 0, 0.016, 0.53, 6.1, 12, 13], "at_400_°C_where_the_cycles_give_no_growth": {"left_on_each_nm2": {"Nb(cyclo[CCHCHCHCH])*": 2.6, "Si*": 2.4, "SiCl*": 1.8, "Cl*": 1.3}}}, "optB88-vdW": {"outcomes": {"50 °C": "no growth of NbSi2, with solid C favoured", "75 to 650 °C": "no growth of NbSi2, with solid SiC favoured"}, "°C": [100, 150, 200, 250, 300, 350, 400], "Nb in a cycle": [0, 0, 0, -0.027, -0.078, -0.079, -0.094], "Si in a cycle": [0, 0, 0, -0.054, -0.15, -0.16, -0.19], "Nb from the precursor alone, with no sink for its carbon": [0, 0, 0, 0, 0, 0, 0], "Nb from the precursor alone, if its residues can form solids, and its carbon graphite, with no barrier": [0, 0, 0, 0, 0, 0, 0], "still_changing_in_the_last_cycle": "575 to 600 °C", "C left in broken ligands by its first dose": [0, 0, 0.02, 0.65, 7.2, 13, 13], "at_400_°C_where_the_cycles_give_no_growth": {"left_on_each_nm2": {"Cl*": 3.4, "Nb(cyclo[CCHCHCHCH])*": 2.7, "Si*": 1.2, "SiCl*": 0.24}}}, "RPBE": {"outcomes": {"50 to 650 °C": "no growth of NbSi2"}, "°C": [100, 150, 200, 250, 300, 350, 400], "Nb in a cycle": [0, 0, -0.0054, 0, 0, 0, 0], "Si in a cycle": [0, 0, -0.011, 0, 0, 0, 0], "Nb from the precursor alone, with no sink for its carbon": [0, 0, 0, 0, 0, 0, 0], "Nb from the precursor alone, if its residues can form solids, and its carbon graphite, with no barrier": [0, 0, 0, 0, 0, 0, 0], "C left in broken ligands by its first dose": [0, 0, 0, 0, 0, 0, 0], "at_400_°C_where_the_cycles_give_no_growth": {"left_on_each_nm2": {"Si*": 6.2}}}, "rev-vdW-DF2, if every adsorbate crowds every other": {"50 to 100 °C": "no growth of NbSi2, with solid C favoured", "125 to 150 °C": "no growth of NbSi2, with solid Nb6C5 favoured", "175 °C": "no growth of NbSi2", "200 to 325 °C": "no growth of NbSi2, with solid Nb6C5 favoured", "350 to 375 °C": "no growth of NbSi2", "400 °C": "no growth of NbSi2, with solid SiC favoured", "425 to 450 °C": "no growth of NbSi2", "475 to 625 °C": "no growth of NbSi2, with solid SiC favoured", "650 °C": "no growth of NbSi2"}, "rev-vdW-DF2, if a metal atom can join or leave the film with one halogen, as at a kink": {"50 to 150 °C": "no growth of NbSi2, with solid SiC favoured", "175 to 250 °C": "etching, with solid SiC favoured", "275 to 300 °C": "etching, with solid SiC favoured; a dose converts or removes nearly all of the main solid within reach, so the amounts may depend on that assumed depth", "325 to 350 °C": "etching; a dose converts or removes nearly all of the main solid within reach, so the amounts may depend on that assumed depth", "375 °C": "etching, with solid SiC favoured", "400 °C": "etching", "425 °C": "no growth of NbSi2", "450 to 650 °C": "no growth of NbSi2, with solid SiC favoured"}}, "one_simulated_cycle": {"about": "Cycle 100 of rev-vdW-DF2's simulation at 400 °C, on each nm². Only the largest amounts are given.", "doses": [{"dose": "NbCp(CO)4", "gases_given_off_less_taken_up": {"SiCl2(g)": 0.069}, "left_after_its_purge": {"Cl*": 3.7, "Nb(cyclo[CCHCHCHCH])*": 2.7, "Si*": 0.54, "SiCl*": 0.27, "O*": 0.053}, "change_in_solids": {}}, {"dose": "SiH2Cl2", "gases_given_off_less_taken_up": {"SiH2Cl2(g)": -39000, "SiCl2(g)": 38000, "H2(g)": 36000, "SiH3Cl(g)": 1300, "HCl(g)": 1100, "SiHCl3(g)": 260, "SiCl4(g)": 1.4}, "left_after_its_purge": {"Cl*": 3.8, "Nb(cyclo[CCHCHCHCH])*": 2.7, "Si*": 0.54, "SiCl*": 0.34, "O*": 0.053}, "change_in_solids": {"NbSi2(s)": -0.034}}]}, "simulated_window_up_to_400_°C": {"rev-vdW-DF2": "none", "r²SCAN+rVV10": "none", "optB88-vdW": "none", "RPBE": "none", "agreement": "No functional has one.", "rev-vdW-DF2, if every adsorbate crowds every other": "none", "rev-vdW-DF2, if a metal atom can join or leave the film with one halogen, as at a kink": "none"}}